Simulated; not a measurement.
{"formula": "V2Ir3Ga", "space_group": "P4/mmm", "property": "plasma frequency and Fermi velocity", "method": {"name": "r²SCAN", "program": "The DFT code and BoltzTraP2 26.3.1", "known_error": "In our tests on 28 metals, its plasma frequencies missed the measured ones by 13% in the median and were mostly too high, most of all in the magnets Fe and FeSn, at 1.7 and 2.6 times the measured."}, "notes": ["BoltzTraP2 interpolated the bands from 5301 irreducible k-points. The sums over the Fermi surface are at 300 K, without spin–orbit coupling, averaged over magnetic domains. The plasma frequency is Drude's, unscreened. All electrons are taken to have one mean free path λ, which isn't calculated. Correlations that make electrons heavier are left out.", "These are the figures of the magnetic order that is given, and can change much with that order.", "The remaining notes are on the crystal's structure and ground state.", "r²SCAN can give a metal moments that are too large, or that the real one lacks, and can choose the wrong order."], "caution": "The crystal's structure or ground state is in some doubt; see the notes after the results.", "structure": {"cell": {"a": 2.802, "c": 10.545}, "sites": [["V", "2g", 0, 0, 0.1699], ["Ir", "1c", 0.5, 0.5, 0], ["Ir", "2h", 0.5, 0.5, 0.3334], ["Ga", "1b", 0, 0, 0.5]], "relaxed_in": "r²SCAN", "starting_structure": "a calculated one from the Alexandria database"}, "values": {"plasma_frequency_eV": 4.11, "rms_fermi_velocity_1e5_m_per_s": 3.95, "resistivity_times_mean_free_path_1e-16_ohm_m2": 13.8, "lowest_plasma_frequency_eV": 3.94, "highest_plasma_frequency_eV": 4.19, "resistivity_times_mean_free_path_along_best_axis_1e-16_ohm_m2": 13.2, "resistivity_times_mean_free_path_along_worst_axis_1e-16_ohm_m2": 15.2}, "ground_state": {"method": "r²SCAN", "program": "dft", "energy_above_hull_meV_per_atom": 23, "magnetic_order": "antiferromagnetic"}, "notes_on_the_results": {"notes": ["The plasma frequency is 4.19 eV in the ab plane and 3.94 along c, with a root mean square of 4.11. On their own k-mesh, these sums have 0.57 states per eV and atom at the Fermi level.", "The resistivity times λ is 13.2 × 10⁻¹⁶ Ω m² in the ab plane and 15.2 along c, with a harmonic mean of 13.8.", "The remaining notes are on the crystal's structure and ground state.", "In its magnetic order, a distortion shifts atoms by up to 0.03 Å, which is averaged out in the structure that is given."]}, "run_times": {"this_property": ["r²SCAN single point with band energies, 45 runs (24 atoms, 512 k-points, spin-polarised): from 94 s (bands at 52 k-points) to 3.6 min (bands at 265 k-points) on 16 vCPUs (AMD EPYC), summing to 1.9 h.", "BoltzTraP2, band interpolation and Boltzmann transport, 5 runs (24 atoms): from 6 s (40 bands, 52 irreducible k-points) to 35 s (40 bands, 2,002 irreducible k-points) on 4 vCPUs, summing to 70 s.", "BoltzTraP2, band interpolation and Boltzmann transport (24 atoms, 42 bands, 5,301 irreducible k-points): 3.3 min on 32 vCPUs (AMD EPYC).", "Together these used 32 vCPU-hours."]}}